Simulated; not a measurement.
{"formula": "La3PdIn12", "space_group": "P4/mmm", "property": "relaxed structure and formation energy", "method": {"name": "r²SCAN", "program": "dft", "known_error": "On alloys and other crystals with few anions or none in our tests, it missed measured formation enthalpies by 0.05 eV per atom and volumes by 1.5% on average. Its competing phases and elements may have used any of our builds. Put on one zero, their energies agreed within 0.13 meV per atom in nine of ten, but about one magnetic run in fifty ended in another state."}, "notes": ["A learned potential took the relaxation's first steps, and DFT finished it. No distortion of lower symmetry was looked for, except any that an order of spins or orbitals brings, so the crystal may be unstable against one.", "The hull is built from a list of measured and predicted phases of these elements, in the same method. Most of those were relaxed by a learned potential and then loosely by DFT, which in a few left the potential's cell as it was.", "In our tests the cohesive energies of 22 transition metals missed by 0.4 eV per atom on average, and a compound carries its elements' errors in proportion.", "The states at the Fermi level are averaged over about 0.1 eV.", "A label such as La1 counts that element's sites, in the structure's order.", "The formation energy is relative to double hcp La, fcc Pd (ferromagnetic in r²SCAN, unlike the real metal; the moments lower that metal by about 10 meV per Pd atom) and tetragonal In.", "Our list of phases has no other structure of this formula, so none was compared."], "structure": {"cell": {"a": 4.717, "c": 18.39}, "sites": [["La", "1a", 0, 0, 0], ["La", "2g", 0, 0, 0.265], ["Pd", "1b", 0, 0, 0.5], ["In", "1c", 0.5, 0.5, 0], ["In", "1d", 0.5, 0.5, 0.5], ["In", "2h", 0.5, 0.5, 0.2545], ["In", "4i", 0, 0.5, 0.1314], ["In", "4i", 0, 0.5, 0.3971]], "relaxed_in": "r²SCAN", "before_relaxation": {"source": "a calculated one from the Alexandria database", "space_group": "P4/mmm", "cell": {"a": 4.78, "c": 18.154}, "sites": [["La", "1a", 0, 0, 0], ["La", "2g", 0, 0, 0.2664], ["Pd", "1b", 0, 0, 0.5], ["In", "1c", 0.5, 0.5, 0], ["In", "1d", 0.5, 0.5, 0.5], ["In", "2h", 0.5, 0.5, 0.2597], ["In", "4i", 0, 0.5, 0.1321], ["In", "4i", 0, 0.5, 0.3963]]}}, "values": {"formation_energy_eV_per_atom": -0.475, "energy_above_hull_meV_per_atom": 73, "cohesive_energy_eV_per_atom": 3.27, "band_gap_eV": 0.0, "states_at_fermi_level_per_eV_per_atom": 0.47, "unenhanced_sommerfeld_coefficient_mJ_per_K2_per_mol_of_atoms": 1.1, "density_g_per_cm3": 7.72, "volume_Å3_per_atom": 25.57, "magnetic_order": "none", "dimensions_of_bonding": 3, "is_polar": false, "nearest_neighbours_Å": {"In–In": 3.02, "Pd–In": 3.02, "La–In": 3.34}, "neighbours": {"La1 and La2": "12 In at 3.34 to 3.41 Å [cuboctahedron]", "Pd": "12 In (8 at 3.02 and 4 at 3.34 Å) [cuboctahedron]", "In1 and In3": "4 La at 3.34 Å and 8 In at 3.27 to 3.53 Å [cuboctahedron]", "In2": "8 In at 3.02 Å and 4 Pd at 3.34 Å [cuboctahedron]", "In4": "8 In (2 at 3.27, 4 at 3.34 and 2 at 3.38 Å) and 4 La (2 at 3.38 and 2 at 3.41 Å) [cuboctahedron]", "In5": "2 Pd at 3.02 Å, 8 In (2 at 3.02, 4 at 3.34 and 2 at 3.53 Å) and 2 La at 3.39 Å"}, "lowest_mixture_of_other_formulas": [{"formula": "LaPdIn5", "space_group": "P4/mmm", "share_of_atoms": 0.438, "formation_energy_eV_per_atom": -0.565, "structure_is_from": "Alexandria"}, {"formula": "LaIn3", "space_group": "P6_3/mmc", "share_of_atoms": 0.417, "formation_energy_eV_per_atom": -0.598, "structure_is_by_analogy": true}, {"formula": "LaIn6", "space_group": "P4/nbm", "share_of_atoms": 0.146, "formation_energy_eV_per_atom": -0.353, "structure_is_by_analogy": true}], "energy_above_that_mixture_meV_per_atom": 73}, "notes_on_the_results": {"notes": ["No lower state came from starting with parallel or opposed spins."]}, "run_times": {"relaxation_and_ground_state": ["The learned potential PET-MAD, first guess at the structure, which DFT may not use (16 atoms): 12 s on 4 vCPUs (Intel Xeon).", "r²SCAN single point, 7 runs (16 atoms): from 15 s (98 k-points, light settings) to 26 s (98 k-points, spin-polarised, light settings) on 4 vCPUs, summing to 2.4 min.", "r²SCAN single point, 6 runs: from 20 s (16 atoms, 256 k-points) to 37 s (32 atoms, 50 k-points, spin-polarised, light settings) on 16 vCPUs (Intel Xeon), summing to 2.7 min.", "r²SCAN relaxation, 2 runs (16 atoms, 5 steps): 13 s (128 k-points) and 18 s (256 k-points) on 16 vCPUs (Intel Xeon).", "r²SCAN single point with band energies (16 atoms, 144 k-points, bands at 70 k-points): 26 s on 16 vCPUs (Intel Xeon).", "Together these used 69 vCPU-minutes."]}}